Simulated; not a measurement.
{"formula": "Ba2Cu4InGe3", "space_group": "P-4m2", "property": "electric field gradients and quadrupole couplings", "method": {"name": "r²SCAN", "program": "dft", "known_error": "In our tests on 74 crystals, 83 quadrupole couplings of various elements lay typically 10% from the measured ones, and within 25% four times in five, though small ones can be far off."}, "notes": ["The gradients are for atoms at rest. Vzz is the tensor's principal value of largest size. A coupling is the size of eQVzz/h, for the isotope's tabulated quadrupole moment Q (Stone, IAEA, INDC(NDS)-0833, 2021). A site's number counts its element's sites in the structure's order.", "Spin–orbit coupling is left out, which can move the gradients at and beside In. In our tests it moved some heavy elements' by next to nothing, and Bi's in Bi₂Se₃ by over half."], "caution": "Some of these results are doubtful; see the notes after them.", "structure": {"cell": {"a": 4.421, "c": 10.613}, "sites": [["Ba", "2g", 0, 0.5, 0.2382], ["Cu", "1a", 0, 0, 0], ["Cu", "1b", 0.5, 0.5, 0], ["Cu", "2g", 0, 0.5, 0.6385], ["In", "1c", 0.5, 0.5, 0.5], ["Ge", "1d", 0, 0, 0.5], ["Ge", "2g", 0, 0.5, 0.8843]], "relaxed_in": "r²SCAN", "starting_structure": "a calculated one from the Alexandria database"}, "values": {"sites": {"Ba": {"Vzz_1e21_V_per_m2": 3.45, "asymmetry": 0.62, "isotope": "137Ba", "quadrupole_coupling_size_MHz": 19.7, "highest_NQR_line_MHz": 10.5}, "Cu1": {"Vzz_1e21_V_per_m2": 0.82, "asymmetry": 0.0, "Vzz_axis": "along c", "isotope": "63Cu", "quadrupole_coupling_size_MHz": 4.34, "highest_NQR_line_MHz": 2.17}, "Cu2": {"Vzz_1e21_V_per_m2": 0.77, "asymmetry": 0.0, "Vzz_axis": "along c", "isotope": "63Cu", "quadrupole_coupling_size_MHz": 4.12, "highest_NQR_line_MHz": 2.06}, "Cu3": {"Vzz_1e21_V_per_m2": 1.7, "asymmetry": 0.81, "Vzz_axis": "at right angles to c", "isotope": "63Cu", "quadrupole_coupling_size_MHz": 9.03, "highest_NQR_line_MHz": 4.98}, "In": {"Vzz_1e21_V_per_m2": -9.83, "asymmetry": 0.0, "isotope": "115In", "quadrupole_coupling_size_MHz": 184, "highest_NQR_line_MHz": 30.6}, "Ge1": {"Vzz_1e21_V_per_m2": -8.74, "asymmetry": 0.0, "isotope": "73Ge", "quadrupole_coupling_size_MHz": 41.4, "highest_NQR_line_MHz": 6.9}, "Ge2": {"Vzz_1e21_V_per_m2": 3.31, "asymmetry": 0.32, "isotope": "73Ge", "quadrupole_coupling_size_MHz": 15.7, "highest_NQR_line_MHz": 2.59}}}, "ground_state": {"method": "r²SCAN", "program": "dft", "energy_above_hull_meV_per_atom": 96, "magnetic_order": "none"}, "notes_on_the_results": {"notes": ["At Cu2, a coarser mesh of k-points changes the gradient by 11%.", "By Löwdin's projections, Cu1's d orbitals hold 9.70 electrons, and dxy + dx²−y² − (dxz + dyz)/2 − dz² is 0.00, with z along the axis of Vzz; Cu2's d orbitals hold 9.69 electrons, and dxy + dx²−y² − (dxz + dyz)/2 − dz² is −0.01, with z along the axis of Vzz; Cu3's d orbitals hold 9.72 electrons, and dxy + dx²−y² − (dxz + dyz)/2 − dz² is +0.01, with z along the axis of Vzz. These counts move charge from anions to cations, so they compare only between sites with like neighbours, and to about 0.03 electron. A positive imbalance makes Vzz more positive, but uneven p orbitals, which aren't counted, often outweigh it.", "At Ba, In, Ge1 and Ge2, a coarser mesh of k-points may change the gradient by up to a quarter, or by 0.04 × 10²¹ V/m² where it is small.", "Where the asymmetry is near 1, Vzz's sign and axis say little."]}, "run_times": {"this_property": ["r²SCAN single point with electric field gradients, 2 runs (10 atoms): 21 s (968 k-points) and 32 s (1,960 k-points) on 16 vCPUs (AMD EPYC).", "r²SCAN single point (10 atoms, 432 k-points): 70 s on 4 vCPUs (AMD EPYC).", "Together these used 19 vCPU-minutes."]}}